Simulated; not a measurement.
{"formula": "Cs2SnSb2", "space_group": "Ibam", "property": "effective masses", "method": {"name": "r²SCAN+rVV10 without spin–orbit coupling or phonons, as the bare bands' conductivity masses, averaged over each edge's carriers at 300 K", "program": "The DFT code and BoltzTraP2 26.3.1", "known_error": "In our tests against HSE06 with spin–orbit coupling, r²SCAN's mean masses were 8% off for the electrons of 12 semiconductors and 13% off for the holes of nine, which were mostly too light."}, "notes": ["A carrier's mass is the harmonic mean over directions.", "The distance to the next band is the least at one k-point, among the states within 0.1 eV of the edge.", "Spin–orbit coupling on its heavy atoms can change the masses markedly.", "Coordinates of k are in the reciprocal axes of the conventional cell.", "The remaining notes are on the crystal's structure and ground state.", "Without spin–orbit coupling, a narrow gap in r²SCAN+rVV10 of a compound of Sb, Te, Hg or Tl can be too wide as well as too narrow."], "structure": {"cell": {"a": 8.05, "b": 15.502, "c": 7.447}, "sites": [["Cs", "8j", 0.1694, 0.358, 0], ["Sn", "4a", 0, 0, 0.25], ["Sb", "8j", 0.1768, 0.1037, 0]], "relaxed_in": "r²SCAN+rVV10", "starting_structure": "a calculated one, made by putting other elements into a structure from the Materials Project or the Crystallography Open Database and relaxing it with the learned potential PET-OMat"}, "values": {"electron_mass_mₑ": 1.2, "electron_masses_by_direction_mₑ": {"along c": 0.45, "along a": 5.4, "along b": 10}, "electron_density_of_states_mass_mₑ": 5.4, "effective_density_of_conduction_states_at_300_K_per_cm3": 3.2e+20, "conduction_bottom_at": "near k = (0.21, 0, 0.42)", "distance_to_the_next_conduction_band_eV": 0.0, "hole_mass_mₑ": 0.92, "hole_masses_by_direction_mₑ": {"along c": 0.61, "along b": 1.1, "along a": 1.4}, "hole_density_of_states_mass_mₑ": 0.89, "effective_density_of_valence_states_at_300_K_per_cm3": 2.1e+19, "valence_top_at": "zone-boundary point k = (0, 1, 0)", "distance_to_the_next_valence_band_eV": 0.2}, "ground_state": {"method": "r²SCAN+rVV10", "program": "dft", "energy_above_hull_meV_per_atom": 0, "magnetic_order": "none"}, "run_times": {"this_property": ["r²SCAN+rVV10 single point with band energies, 6 runs (10 atoms, 48 k-points): from 11 s (bands at 30 k-points) to 51 s (bands at 320 k-points) on 16 vCPUs, summing to 2.5 min.", "r²SCAN+rVV10 single point with band energies (10 atoms, 48 k-points, bands at 1 k-point): 15 s on 4 vCPUs (Intel Xeon).", "BoltzTraP2, band interpolation and Boltzmann transport (10 atoms, 5 bands, 715 irreducible k-points): 21 s on 4 vCPUs (Intel Xeon).", "Together these used 42 vCPU-minutes."]}}